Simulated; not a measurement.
{"formula": "Y6CoIr", "space_group": "Pmc2_1", "property": "magnetic ground state among collinear orders", "method": {"name": "r²SCAN", "program": "dft", "known_error": "On metals of V to Ni other than oxides and halides in our tests, it told rightly whether a magnet has a net moment or is an antiferromagnet in 82 of 96, made strong magnets' net moments 14% too large on average, and gave moments to 13 of 22 that have no magnetic order. Its competing phases and elements may have used any of our builds. Put on one zero, their energies agreed within 0.13 meV per atom in nine of ten, but about one magnetic run in fifty ended in another state."}, "notes": ["The moments are spins alone, and a site's is that within a sphere whose radius is about 0.4 of its atom's shortest bond.", "A label such as Y4 counts that element's sites, in the structure's order.", "The values with spin–orbit coupling rest on a further run, with no atom moved and the spins started along c. All the others leave it out.", "r²SCAN puts the magnetic metals Cr, Fe and Co too low in energy beside many of their compounds, so one that has been made can seem unstable, most of all where that element is among its competing phases.", "Plain r²SCAN's moments in the antiferromagnetic metals that we tested were about right where the measured ones are large, but 1 to 2 μB too high where those are about 2 μB or less. Plain r²SCAN also gives moments, small or large, to many metals that have no magnetic order."], "caution": "Some of these results are doubtful; see the notes after them.", "structure": {"cell": {"a": 9.387, "b": 6.409, "c": 7.141}, "sites": [["Y", "2a", 0, 0.1162, 0], ["Y", "2b", 0.5, 0.3843, 0.0825], ["Y", "4c", 0.1819, 0.4274, 0.3704], ["Y", "4c", 0.3144, 0.0712, 0.7177], ["Co", "2a", 0, 0.2899, 0.6573], ["Ir", "2b", 0.5, 0.2086, 0.4293]], "relaxed_in": "r²SCAN", "starting_structure": "a guess, made by putting other elements into another crystal's structure, and relaxing or resizing it with learned potentials"}, "values": {"magnetic_order": "antiferromagnetic", "kind_of_order_is_decided_in_this_method": true, "net_moment_μB_per_formula_unit": 0.0, "site_moments_μB": {"Y4": [0.04, -0.04], "Co": [1.05, -1.05]}, "with_spin_orbit": {"sizes_of_spin_moments_μB": {"Co": 1.04}}, "without_it_on_the_same_k_points": {"sizes_of_spin_moments_μB": {"Co": 1.05}}, "list_of_orders": [{"order": "the ground state's order (spins opposed in all of the Co–Co pairs at 4.48 Å, all at 5.13 Å, none at 6.41 Å and none at 9.38 Å)", "energy_meV_per_magnetic_atom": -19.3}, {"order": "spins opposed in all of the Co–Co pairs at 4.48 Å, all at 5.13 Å, none at 6.41 Å and all at 9.38 Å", "energy_meV_per_magnetic_atom": -13.1}, {"order": "spins opposed in half of the Co–Co pairs at 4.48 Å, half at 5.13 Å, none at 6.41 Å and all at 9.38 Å", "energy_meV_per_magnetic_atom": -12.5}, {"order": "spins opposed in half of the Co–Co pairs at 4.48 Å, half at 5.13 Å, none at 6.41 Å and none at 9.38 Å", "energy_meV_per_magnetic_atom": -9.9}, {"order": "parallel spins on Co (0.8 μB on Co)", "energy_meV_per_magnetic_atom": 0}]}, "ground_state": {"method": "r²SCAN", "program": "dft", "energy_above_hull_meV_per_atom": 18}, "notes_on_the_results": {"notes": ["By their coarse meshes of k-points, the list's energies can be several meV off.", "Spins are opposed in all of the Co–Co pairs at 4.47 Å and in all at 5.15 Å. The spins form alternating (001) layers, 3.6 Å apart.", "This is the lowest state found from 13 collinear starts. The list's distances and energies, per Co, are from rougher runs with fewer k-points, on the structure relaxed from parallel spins. With the two compared states relaxed and with the full k-points, this state lies 22 meV per Co below the state whose large Co spins are parallel. The list leaves out further states, from −7.5 up."]}}